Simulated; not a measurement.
{"formula": "RbBaNpO4", "space_group": "I4mm", "property": "relaxed structure and formation energy", "method": {"name": "r²SCAN+U (U = 1 eV on Np)", "program": "dft", "known_error": "On 18 oxides and halides of Np and Pu in our tests, each left out of the fit of its elements' energies, it missed measured formation enthalpies by 0.04 eV per atom on average, but, partly against estimated enthalpies, it put some halides 0.05 to 0.27 too low."}, "notes": ["A learned potential took the relaxation's first steps, and DFT finished it. No distortion of lower symmetry was looked for, except any that an order of spins or orbitals brings, so the crystal may be unstable against one.", "The values with spin–orbit coupling rest on a further run, with no atom moved and the spins started along c. All the others leave it out.", "The hull is built from a list of measured and predicted phases of these elements, in the same method. Most of those were relaxed by a learned potential and then loosely by DFT, which in a few left the potential's cell as it was.", "The energies of the metals with a U, and of O₂, F₂ and Cl₂, each have a shift that is fitted to measured formation enthalpies.", "A label such as O1 counts that element's sites, in the structure's order.", "The formation energy is relative to bcc Rb, bcc Ba, Np's fitted energy and O₂'s fitted energy.", "Our list of phases has no other structure of this formula, so none was compared.", "The moments on neptunium are the spins alone, without the orbital moment, which opposes the spin and is usually as large or larger. The real moments on neptunium, and their order, may be quite different, or they may vanish.", "Neptunium has no stable isotope, so this crystal is radioactive.", "Its gap is called direct or indirect in the zone of the magnetic cell, which is 4 times as large as the crystal's primitive cell and folds its bands.", "The formation energy isn't corrected for spin–orbit coupling.", "In our tests on NpO₂ and PuO₂, the gap in r²SCAN+U was 0.9 to 1.4 eV too narrow (against the measured gaps in McCleskey et al., J. Appl. Phys. 113, 013515, 2013).", "With spin–orbit coupling a gap in r²SCAN+U is usually too narrow, so it needn't be nearer the real one than the gap without.", "r²SCAN+U can choose the wrong magnetic order, or give one to a crystal that really has none."], "caution": "Some of these results are doubtful; see the notes after them.", "structure": {"cell": {"a": 4.441, "c": 13.312}, "sites": [["Rb", "2a", 0, 0, 0], ["Ba", "2a", 0, 0, 0.291], ["Np", "2a", 0, 0, 0.6443], ["O", "2a", 0, 0, 0.4935], ["O", "2a", 0, 0, 0.7956], ["O", "4b", 0, 0.5, 0.158]], "relaxed_in": "r²SCAN+U (U = 1 eV on Np)", "before_relaxation": {"source": "a calculated one from the Alexandria database", "space_group": "I4mm", "cell": {"a": 4.425, "c": 13.567}, "sites": [["Rb", "2a", 0, 0, 0], ["Ba", "2a", 0, 0, 0.2942], ["Np", "2a", 0, 0, 0.6461], ["O", "2a", 0, 0, 0.4964], ["O", "2a", 0, 0, 0.797], ["O", "4b", 0, 0.5, 0.1583]]}}, "values": {"formation_energy_eV_per_atom": -2.981, "energy_above_hull_meV_per_atom": 0, "band_gap_eV": 1.98, "gap_is_direct": false, "least_direct_gap_eV": 2.04, "density_g_per_cm3": 6.63, "volume_Å3_per_atom": 18.75, "magnetic_order": "antiferromagnetic", "kind_of_order_is_decided_in_this_method": false, "net_moment_μB_per_formula_unit": 0.0, "band_gap_with_spin_orbit_eV": 1.8, "dimensions_of_bonding": 3, "is_polar": true, "nearest_neighbours_Å": {"Np–O": 2.01, "Ba–O": 2.69, "Rb–O": 2.72}, "neighbours": {"Rb": "9 O (1 at 2.72, 4 at 3.06 and 4 at 3.14 Å)", "Ba": "9 O (1 at 2.69, 4 at 2.84 and 4 at 3.14 Å)", "Np": "6 O (2 at 2.01 and 4 at 2.23 Å) [NpO₆ octahedron, uneven bonds, angles 85 to 95°]", "O1": "1 Np at 2.01 Å, 1 Ba at 2.69 Å and 4 Rb at 3.14 Å", "O2": "1 Np at 2.01 Å, 1 Rb at 2.72 Å and 4 Ba at 3.14 Å", "O3": "2 Np at 2.23 Å (171° apart), 2 Ba at 2.84 Å and 2 Rb at 3.06 Å"}, "shortest_distances_of_other_pairs_Å": {"Rb–Np": 3.68, "Ba–Np": 3.7, "Rb–Ba": 3.87}, "lowest_mixture_of_other_formulas": [{"formula": "Rb2NpO4", "space_group": "I4/mmm", "share_of_atoms": 0.333, "formation_energy_eV_per_atom": -2.655, "structure_is_from": "the Materials Project"}, {"formula": "BaNpO3", "space_group": "Pnma", "share_of_atoms": 0.318, "formation_energy_eV_per_atom": -3.444, "structure_is_by_analogy": true}, {"formula": "Rb3Ba2NpO6", "space_group": "C2/m", "share_of_atoms": 0.191, "formation_energy_eV_per_atom": -2.581, "structure_is_from": "Alexandria"}, {"formula": "Ba3NpO6", "space_group": "P2_1/c", "share_of_atoms": 0.159, "formation_energy_eV_per_atom": -3.19, "structure_is_from": "our own calculations"}], "energy_above_that_mixture_meV_per_atom": -5}, "notes_on_the_results": {"notes": ["The lowest orders that were compared lie within 1 meV per magnetic atom of each other, so in this method the crystal would order only below about 10 K, if at all, unless other pairs of spins couple more strongly.", "Through its 9 O, Ba shares faces with 4 Ba and 4 Np, and corners with 4 Ba and 1 Np. Through its 6 O, Np shares faces with 4 Ba, and corners with 1 Ba and 4 Np (Np–O–Np 171°). That count leaves out Rb.", "The relaxed crystal is itself among the listed phases, one from Alexandria.", "The magnetic order is undecided, since the lowest states are too close to rank with confidence.", "The gap depends on the order: in r²SCAN+U and on the same k-points, another state, with a net moment of 2.0 μB per formula unit, has a gap that is 0.61 eV narrower.", "An order of the f orbitals strains the crystal by up to 0.3% and shifts atoms by up to 0.04 Å, which is averaged out in the structure that is given.", "Occupations of the f shells' natural orbitals, out of 1 for each spin, with U = 1 eV on Np: Np, majority 1.00, 0.99, 0.43, 0.20, 0.18, 0.09, 0.08 and minority 0.27, 0.15 × 2, 0.08 × 2, 0.05, 0.00. These 5f orbitals are found without spin–orbit coupling, which would mix them, so the real states are combinations of them.", "The electrons with a U may settle in several states, and this is the lowest that a search found in this cell. The orbitals with a U have less symmetry than the starting structure, and the atoms were free to follow."]}, "run_times": {"relaxation_and_ground_state": ["The learned potential PET-OMat, first guess at the structure, which DFT may not use (7 atoms): 7 s on 4 vCPUs (Intel Xeon).", "r²SCAN+U single point, 19 runs: from 12 s (14 atoms, 36 k-points, spin-polarised, light settings) to 36 s (28 atoms, 9 k-points, spin-polarised, light settings) on 4 vCPUs, summing to 7.0 min.", "r²SCAN+U single point, 2 runs (28 atoms, spin-polarised, light settings): 16 s (18 k-points) and 60 s (25 k-points) on 16 vCPUs.", "r²SCAN+U search for the lowest filling of the orbitals, 3 runs (spin-polarised, light settings): from 13 s (7 atoms, 30 k-points) to 2.0 min (7 atoms, 32 k-points) on 4 vCPUs, summing to 2.8 min.", "r²SCAN+U relaxation (7 atoms, 64 k-points, spin-polarised, 8 steps): 89 s on 4 vCPUs (AMD EPYC).", "r²SCAN+U relaxation, 6 runs (spin-polarised): from 26 s (7 atoms, 300 k-points, 2 steps) to 3.9 min (28 atoms, 72 k-points, 4 steps) on 16 vCPUs, summing to 6.7 min.", "r²SCAN+U single point with band energies, 3 runs (28 atoms, spin-polarised): from 32 s (20 k-points, bands at 11 k-points) to 2.9 min (72 k-points, bands at 51 k-points) on 16 vCPUs, summing to 4.2 min.", "r²SCAN+U+SOC single point with band energies, 2 runs (28 atoms, 20 k-points): 3.8 min (bands at 11 k-points) and 26 min (with a search for the band edges over many further k-points) on 16 vCPUs (AMD EPYC).", "Together these used 12 vCPU-hours."]}}